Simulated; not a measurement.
{"formula": "SrLaRh4", "space_group": "F-43m", "property": "optical response and colour of a metal", "method": {"name": "r²SCAN", "program": "dft", "known_error": "In our tests on 21 metals, its reflectance near 633 nm missed the measured one by 4 percentage points in the median, but by 19 to 28 in copper, TiN and AuAl₂, and in an earlier test by 38 in VN."}, "notes": ["The spectrum is that of independent particles, without local fields or spin–orbit coupling. The free electrons' damping isn't calculated, but taken as 0.1 eV. The transitions between bands are smeared by 0.1 eV, and their lifetimes, which would smooth peaks and dips, are left out.", "A reflectance is a flat surface's at normal incidence, and the colour is that of its mirror reflection in daylight. They and ε are means over polarisations. The film is free-standing and has that mean ε, and the sunlight is AM1.5G. The sphere is far smaller than the wavelength, and a value for a range is a mean over photon energy. The dip is the lowest clear local minimum from 390 to 750 nm, and its place is only rough.", "r²SCAN misplaces the f levels of La, so the transitions from or to them are unreliable.", "The lowest plasmon is taken as the first energy at which ε₁ rises through zero with an ε₂ under 2, or under 5 if that zero is sharp. The strongest peak of energy loss can lie far higher. Over 8 eV ε₁ often grazes zero, so the plasmon can be many eV wide, and another zero could have counted. Its energy hasn't been tested against measurement."], "values": {"unscreened_plasma_energy_of_free_electrons_eV": 4.19, "lowest_plasmon_eV": 9.53, "interband_onset_eV": null, "reflectance_percent": {"450 nm": 48, "550 nm": 57, "633 nm": 69, "650 nm": 69}, "permittivity_at_633_nm": {"ε1": -13, "ε2": 18}, "dip_in_reflectance": {"wavelength_nm": 500, "reflectance_percent": 45}, "interband_ε2": {"0.5 eV": 47, "0.75 eV": 54, "1 eV": 62, "1.25 eV": 45, "1.5 eV": 40, "2 eV": 17, "3 eV": 15, "5 eV": 7.8}, "plasmonic_quality_−ε1/ε2_at_633_nm": 0.71, "colour_CIELAB": {"L*": 81, "a*": 9, "b*": 10, "C*": 13}, "sunlight_absorbed_by_an_opaque_piece_percent": 36, "daylight_through_a_10_nm_film_percent": 31, "absorption_of_a_small_sphere_in_water_um2_per_um3": {"400 to 700 nm": 17, "700 to 1350 nm": 3.2}, "mean_interband_ε2_from_800_to_2500_nm": 50}, "structure": {"cell": {"a": 7.673}, "sites": [["Sr", "4a", 0, 0, 0], ["La", "4c", 0.25, 0.25, 0.25], ["Rh", "16e", 0.625, 0.625, 0.625]], "relaxed_in": "r²SCAN", "starting_structure": "a calculated one from the Alexandria database"}, "ground_state": {"method": "r²SCAN", "program": "dft", "energy_above_hull_meV_per_atom": 0, "magnetic_order": "none"}, "notes_on_the_results": {"notes": ["The mean ε₁ first rises through zero at 0.64 eV, but with an ε₂ of 57 that is too damped to count as a plasmon. The lowest zero that is sharp, or has little loss, is the plasmon at 9.53 eV.", "Up to 8 eV, the mean ε₂ of the transitions between bands has local peaks of 62 at 1.0 eV and 16 at 2.9 eV. It is already over 1 at 0.3 eV, the lowest energy that is looked at, so no onset is given. A clear window, in which it stays under 1 just above the plasmon, is looked for only where the plasmon lies under 5 eV.", "Between 0.5 and 5 eV, a small sphere of it in water absorbs with its most prominent peak at 2.36 eV, where its cross-section for each volume is 23 μm² per μm³ and ε is −2.6 + 11i. By 5 eV that cross-section has risen further, to 67. The sphere's plasmon needs ε₁ near −3.5 and a small ε₂."]}, "run_times": {"this_property": ["r²SCAN single point with independent-particle optics (6 atoms, 8×8×8 k-mesh, 71 empty bands, k·p interpolation between the k-points): 4.9 min on 4 vCPUs (AMD EPYC)."]}}